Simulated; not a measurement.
{"formula": "CaLa2MgO", "space_group": "P4/mmm", "property": "plasma frequency and Fermi velocity", "method": {"name": "r²SCAN+rVV10", "program": "The DFT code and BoltzTraP2 26.3.1", "known_error": "In our tests on 28 metals, its plasma frequencies missed the measured ones by 13% in the median and were mostly too high, most of all in the magnets Fe and FeSn, at 1.7 and 2.6 times the measured."}, "notes": ["BoltzTraP2 interpolated the bands from 164 irreducible k-points. The sums over the Fermi surface are at 300 K, without spin–orbit coupling. The plasma frequency is Drude's, unscreened. All electrons are taken to have one mean free path λ, which isn't calculated. Correlations that make electrons heavier are left out."], "values": {"plasma_frequency_eV": 3.3, "rms_fermi_velocity_1e5_m_per_s": 3.73, "resistivity_times_mean_free_path_1e-16_ohm_m2": 17.5, "lowest_plasma_frequency_eV": 2.79, "highest_plasma_frequency_eV": 3.52, "resistivity_times_mean_free_path_along_best_axis_1e-16_ohm_m2": 15.4, "resistivity_times_mean_free_path_along_worst_axis_1e-16_ohm_m2": 24.3}, "structure": {"cell": {"a": 5.141, "c": 4.88}, "sites": [["Ca", "1a", 0, 0, 0], ["La", "2e", 0, 0.5, 0.5], ["Mg", "1c", 0.5, 0.5, 0], ["O", "1b", 0, 0, 0.5]], "relaxed_in": "r²SCAN+rVV10", "starting_structure": "a calculated one from the Alexandria database"}, "ground_state": {"method": "r²SCAN+rVV10", "program": "dft", "energy_above_hull_meV_per_atom": 82, "magnetic_order": "none"}, "notes_on_the_results": {"notes": ["The plasma frequency is 3.52 eV in the ab plane and 2.79 along c, with a root mean square of 3.30. On their own k-mesh, these sums have 0.77 states per eV and atom at the Fermi level.", "The resistivity times λ is 15.4 × 10⁻¹⁶ Ω m² in the ab plane and 24.3 along c, with a harmonic mean of 17.5."]}, "run_times": {"this_property": ["r²SCAN+rVV10 single point with band energies, 2 runs (5 atoms, 360 k-points): 15 s (bands at 70 k-points) and 23 s (bands at 164 k-points) on 4 vCPUs (Intel Xeon).", "r²SCAN+rVV10 single point with band energies (5 atoms, 360 k-points, bands at 320 k-points): 7 s on 16 vCPUs (AMD EPYC).", "BoltzTraP2, band interpolation and Boltzmann transport, 2 runs (5 atoms, 5 bands): 4 s (70 irreducible k-points) and 4 s (164 irreducible k-points) on 4 vCPUs (AMD EPYC).", "Together these used 4.9 vCPU-minutes."]}}